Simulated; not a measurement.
{"formula": "Cs4ScNp3S8", "space_group": "R-3m", "property": "Bader charges", "method": {"name": "r²SCAN+rVV10, with Bader's analysis of the density", "program": "our DFT code", "known_error": "In our tests on over 100 crystals, our DFT code's and VASP's mean charges of an element differed by 0.01 e in the median, and by about 0.3 e at most, in perchlorates, where our DFT code's match a calculation with all the electrons."}, "notes": ["A Bader charge is not an oxidation state: in a salt it's usually smaller, and in an alloy it also counts how the atoms share the space.", "Our own script averages the atoms' charges, and gives any maximum of the density on a bond between two like atoms of a non-metal or metalloid to those atoms.", "The values leave out spin–orbit coupling.", "The remaining notes are on the crystal's structure and ground state.", "A partly filled 5f shell has several states in r²SCAN, and a calculation can end in one that is up to 0.1 eV per atom above the lowest, with another gap and another ranking of the magnetic orders.", "The ground state's moments on neptunium are the spins alone, without the orbital moments that spin–orbit coupling brings. The real moments on neptunium, and their order, may be quite different, or they may vanish.", "r²SCAN puts the filled 5f levels of neptunium too high and the empty ones too low, so the real gap may be much wider than r²SCAN's.", "With spin–orbit coupling a gap in r²SCAN+rVV10 is usually too narrow, so it needn't be nearer the real one than the gap without.", "r²SCAN+rVV10 can choose the wrong magnetic order, or give one to a crystal that really has none."], "caution": "The crystal's structure or ground state is in some doubt; see the notes after the results.", "values": {"mean_charges_e": {"Cs": 0.78, "Sc": 1.89, "Np": 1.88, "S": -1.33}, "mean_basin_volumes_Å3": {"Cs": 35.5, "Sc": 10.9, "Np": 21.3, "S": 31.2}}, "structure": {"cell": {"a": 8.208, "c": 23.984}, "sites": [["Cs", "3a", 0, 0, 0], ["Cs", "9e", 0.5, 0, 0], ["Sc", "3b", 0, 0, 0.5], ["Np", "9d", 0.5, 0, 0.5], ["S", "6c", 0, 0, 0.229], ["S", "18h", 0.1583, 0.8417, 0.5601]], "relaxed_in": "r²SCAN+rVV10", "starting_structure": "a calculated one from the Alexandria database"}, "ground_state": {"method": "r²SCAN+rVV10", "program": "our DFT code", "energy_above_hull_meV_per_atom": 13, "magnetic_order": "ferromagnetic", "kind_of_order_is_decided_in_this_method": false}, "notes_on_the_results": {"notes": ["The remaining notes are on the crystal's structure and ground state.", "The magnetic order is undecided, since the lowest states are too close to rank with confidence.", "The gap depends on the order: in r²SCAN+rVV10 and on the same k-points, another state, with opposed spins and no net moment, has a gap that is 0.12 eV wider."]}, "run_times": {"this_property": ["Our DFT code, r²SCAN+rVV10 single point with Bader charges (16 atoms, 98 k-points, spin-polarised): 1.9 min on 16 vCPUs (Intel Xeon)."]}}